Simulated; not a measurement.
{"material": "monolayer ZrS₂ on TiSe₂", "family": "contacts to monolayer semiconductors", "design": {"channel": "ZrS2", "contact": "TiSe2", "face": null}, "system": "monolayer ZrS₂ on TiSe₂", "channel": "ZrS₂", "contact": "TiSe₂", "contact_structure": "1T", "contact_face": "(0001)", "method": "One unstrained sheet on a slab of the contact, relaxed in r²SCAN+rVV10 by our DFT code, with 0.1 eV of Gaussian smearing, from a structure that the learned potential PET-MAD had chosen and relaxed. The free sheet's HSE06 band edges, with spin–orbit shifts from r²SCAN in VASP, are placed by the electrostatic potential at the sheet's innermost atoms. The values are the cells' weighted mean.", "check_against_measurements": {"summary": "Against published spectra of 18 monolayers on clean conductors (such as those of Bruix et al.), hole barriers were 0.20 eV off (root mean square, and 0.64 at worst), and the change from one channel to another 0.13 eV off, while three monolayer transistors' electron barriers (Xing et al. and Liu et al.) were 0.16 to 0.63 eV under the calculated ones. The change from one contact to another is much less sure: in those spectra it was 0.23 eV off, no better than predicting no change (0.20), and in devices, mostly of thicker flakes that were calculated as one sheet, it was 0.34 eV off against 0.42, a gain that rests on one laboratory's series, with only 5 of 14 large calculated changes measured at half their size or more. One more measured contact gave no result, as its relaxation didn't settle. A later comparison, with one spectrum each of MoSSe, WSSe, PtTe₂, phosphorene, arsenene and PbI₂ (such as that of Sakano et al.), was worse: their hole barriers were 0.38 eV off (0.73 for phosphorene), and a change of channel 0.41 eV, against 0.73 for predicting none. Beyond those, only the dichalcogenides of Mo and W, PtSe₂, InSe and GaSe were compared. The other properties, the metallic compounds and most of the other contacts weren't.", "properties": {"electron barrier": {"bar": "missed, with an error of 0.23 eV in a change of contact in spectra, against 0.20 for predicting no change, though it met the bar in devices and, over all the spectra, for a change of channel", "least_change_taken_as_resolved": "0.45 eV"}, "hole barrier": {"bar": "missed, with an error of 0.23 eV in a change of contact in spectra, against 0.20 for predicting no change, though it met the bar in devices and, over all the spectra, for a change of channel", "least_change_taken_as_resolved": "0.45 eV"}}, "failed": {"a barrier's change between two contacts, against spectra": "an error in a change of 0.23 eV, against a bar of 0.40 and 0.20 for predicting no change, though it beat that against devices"}}, "limits": "This is an ideal, clean and static contact to an undoped sheet, unlike a metal that is evaporated straight onto one. The free sheet's edges are moved rigidly, which leaves out the contact's screening of the gap and the mixing of their states. Barriers read from transistors can be far lower. Only pure Fe, Co and Ni have spin, and no charge density wave is looked for, though a contact's free top layer can relax into one. The sheet can shift one thin slab's work function by up to about 0.3 eV.", "definitions": "The electron barrier is the sheet's conduction edge less the Fermi level, and the hole barrier the Fermi level less its valence edge. The spacing is between the two facing planes of atoms. The work of separation parts the two without letting either relax.", "free_sheet": {"structure": "1T", "lattice_A": [3.678, 3.678], "ionisation_energy_eV": 7.059, "electron_affinity_eV": 5.073}, "values": {"electron_barrier_eV": 0.465, "hole_barrier_eV": 1.521, "work_function_of_slab_underside_eV": 5.515, "vacuum_level_change_on_adding_sheet_eV": 0.025, "rigid_work_of_separation_J_per_m2": 0.246, "spacing_between_outer_planes_A": 3.32}, "cells": [{"contact_thickness": "2 layers", "contact_strains": [-0.003, -0.003], "area_A2": 140.59, "weight": 1, "values": {"electron_barrier_eV": 0.465, "hole_barrier_eV": 1.521, "work_function_of_slab_underside_eV": 5.515, "vacuum_level_change_on_adding_sheet_eV": 0.025, "rigid_work_of_separation_J_per_m2": 0.246, "spacing_between_outer_planes_A": 3.32}, "largest_force_eV_per_A": 0.035, "structure_from_learned_potential": {"cell_A": [[-0.0, 12.741, 0.0], [-11.034, -6.371, 0.0], [0.0, 0.0, 29.376]], "symbols": ["Zr", "S", "S", "Zr", "S", "S", "Zr", "S", "S", "Zr", "S", "S", "Zr", "S", "S", "Zr", "S", "S", "Zr", "S", "S", "Zr", "S", "S", "Zr", "S", "S", "Zr", "S", "S", "Zr", "S", "S", "Zr", "S", "S", "Se", "Se", "Se", "Se", "Se", "Se", "Se", "Se", "Se", "Se", "Se", "Se", "Se", "Ti", "Ti", "Ti", "Ti", "Ti", "Ti", "Ti", "Ti", "Ti", "Ti", "Ti", "Ti", "Ti", "Se", "Se", "Se", "Se", "Se", "Se", "Se", "Se", "Se", "Se", "Se", "Se", "Se", "Se", "Se", "Se", "Se", "Se", "Se", "Se", "Se", "Se", "Se", "Se", "Se", "Se", "Ti", "Ti", "Ti", "Ti", "Ti", "Ti", "Ti", "Ti", "Ti", "Ti", "Ti", "Ti", "Ti", "Se", "Se", "Se", "Se", "Se", "Se", "Se", "Se", "Se", "Se", "Se", "Se", "Se"], "positions_A": [[-11.148, 4.97, 20.912], [-11.147, 7.093, 22.349], [-9.304, 6.038, 19.469], [-7.47, 4.972, 20.92], [-7.463, 7.097, 22.355], [-5.626, 6.032, 19.47], [-9.302, 8.154, 20.926], [-9.299, 10.276, 22.374], [-7.461, 9.232, 19.485], [-11.146, 11.336, 20.955], [-11.155, 13.472, 22.376], [-9.309, 12.407, 19.514], [-5.628, 8.156, 20.919], [-5.616, 10.284, 22.356], [-3.789, 9.214, 19.468], [-7.464, 11.345, 20.944], [-7.46, 13.477, 22.369], [-5.636, 12.414, 19.476], [-9.312, 14.529, 20.948], [-9.312, 16.666, 22.359], [-7.482, 15.591, 19.484], [-1.956, 8.151, 20.928], [-1.954, 10.288, 22.348], [-0.116, 9.207, 19.485], [-3.79, 11.342, 20.908], [-3.787, 13.467, 22.346], [-1.948, 12.404, 19.456], [-5.63, 14.53, 20.919], [-5.63, 16.655, 22.354], [-3.787, 15.59, 19.468], [-1.949, 14.523, 20.915], [-1.958, 16.641, 22.363], [-0.098, 15.595, 19.487], [-3.791, 17.708, 20.923], [-3.794, 19.836, 22.357], [-1.941, 18.762, 19.493], [0.006, 0.011, 16.175], [-0.848, 3.455, 16.148], [-3.391, 0.991, 16.182], [-5.948, -1.472, 16.158], [-8.496, -3.912, 16.148], [-1.682, 6.881, 16.142], [-4.235, 4.429, 16.162], [-6.782, 1.957, 16.152], [-9.334, -0.484, 16.121], [-2.535, 10.3, 16.177], [-5.092, 7.852, 16.163], [-7.631, 5.393, 16.163], [-10.165, 2.942, 16.147], [-1.421, 1.458, 14.652], [-2.269, 4.906, 14.628], [-4.798, 2.436, 14.649], [-7.347, -0.026, 14.621], [-9.916, -2.469, 14.615], [-3.116, 8.33, 14.642], [-5.658, 5.869, 14.641], [-8.184, 3.411, 14.63], [-10.743, 0.976, 14.61], [-3.96, -0.998, 14.658], [-6.519, -3.456, 14.634], [-9.059, 6.836, 14.643], [-0.558, 10.769, 14.649], [-1.977, -0.482, 13.121], [-2.825, 2.945, 13.11], [-5.357, 0.495, 13.11], [-7.915, -1.962, 13.091], [-10.473, -4.415, 13.104], [-3.677, 6.388, 13.102], [-6.21, 3.927, 13.105], [-8.755, 1.479, 13.089], [-0.284, 5.4, 13.087], [-4.521, 9.814, 13.111], [-7.072, 7.352, 13.103], [-9.615, 4.907, 13.107], [-1.13, 8.842, 13.102], [0.0, 0.0, 10.056], [-0.849, 3.43, 10.056], [-3.395, 0.98, 10.056], [-5.942, -1.47, 10.056], [-8.488, -3.92, 10.056], [-1.698, 6.861, 10.056], [-4.244, 4.41, 10.056], [-6.79, 1.96, 10.056], [-9.337, -0.49, 10.056], [-2.546, 10.291, 10.056], [-5.093, 7.841, 10.056], [-7.639, 5.391, 10.056], [-10.186, 2.94, 10.056], [-1.415, 1.47, 8.527], [-2.264, 4.9, 8.527], [-4.81, 2.45, 8.527], [-7.356, 0.0, 8.527], [-9.903, -2.45, 8.527], [-3.112, 8.331, 8.527], [-5.659, 5.881, 8.527], [-8.205, 3.43, 8.527], [-10.751, 0.98, 8.527], [-3.961, -0.98, 8.527], [-6.507, -3.43, 8.527], [-9.054, 6.861, 8.527], [-0.566, 10.781, 8.527], [-1.98, -0.49, 7.0], [-2.829, 2.94, 7.0], [-5.376, 0.49, 7.0], [-7.922, -1.96, 7.0], [-10.468, -4.41, 7.0], [-3.678, 6.371, 7.0], [-6.224, 3.92, 7.0], [-8.771, 1.47, 7.0], [-0.283, 5.391, 7.0], [-4.527, 9.801, 7.0], [-7.073, 7.351, 7.0], [-9.62, 4.9, 7.0], [-1.132, 8.821, 7.0]]}, "structure_after_dft": {"cell_A": [[-0.0, 12.741, 0.0], [-11.034, -6.371, 0.0], [0.0, 0.0, 29.376]], "symbols": ["Zr", "S", "S", "Zr", "S", "S", "Zr", "S", "S", "Zr", "S", "S", "Zr", "S", "S", "Zr", "S", "S", "Zr", "S", "S", "Zr", "S", "S", "Zr", "S", "S", "Zr", "S", "S", "Zr", "S", "S", "Zr", "S", "S", "Se", "Se", "Se", "Se", "Se", "Se", "Se", "Se", "Se", "Se", "Se", "Se", "Se", "Ti", "Ti", "Ti", "Ti", "Ti", "Ti", "Ti", "Ti", "Ti", "Ti", "Ti", "Ti", "Ti", "Se", "Se", "Se", "Se", "Se", "Se", "Se", "Se", "Se", "Se", "Se", "Se", "Se", "Se", "Se", "Se", "Se", "Se", "Se", "Se", "Se", "Se", "Se", "Se", "Se", "Se", "Ti", "Ti", "Ti", "Ti", "Ti", "Ti", "Ti", "Ti", "Ti", "Ti", "Ti", "Ti", "Ti", "Se", "Se", "Se", "Se", "Se", "Se", "Se", "Se", "Se", "Se", "Se", "Se", "Se"], "positions_A": [[-11.148, 4.97, 20.904], [-11.15, 7.089, 22.352], [-9.305, 6.038, 19.471], [-7.467, 4.972, 20.914], [-7.462, 7.093, 22.36], [-5.627, 6.032, 19.472], [-9.304, 8.153, 20.924], [-9.299, 10.271, 22.38], [-7.463, 9.232, 19.489], [-11.145, 11.341, 20.953], [-11.155, 13.471, 22.382], [-9.309, 12.407, 19.518], [-5.629, 8.158, 20.913], [-5.612, 10.282, 22.359], [-3.788, 9.213, 19.468], [-7.465, 11.345, 20.942], [-7.456, 13.474, 22.376], [-5.638, 12.413, 19.477], [-9.307, 14.53, 20.947], [-9.312, 16.666, 22.364], [-7.482, 15.59, 19.488], [-1.955, 8.158, 20.926], [-1.956, 10.29, 22.351], [-0.116, 9.207, 19.488], [-3.789, 11.345, 20.895], [-3.783, 13.463, 22.347], [-1.948, 12.404, 19.453], [-5.625, 14.532, 20.916], [-5.628, 16.653, 22.359], [-3.789, 15.59, 19.468], [-1.948, 14.526, 20.902], [-1.959, 16.636, 22.366], [-0.097, 15.596, 19.49], [-3.789, 17.713, 20.918], [-3.795, 19.835, 22.362], [-1.942, 18.764, 19.497], [0.006, 0.006, 16.179], [-0.85, 3.448, 16.153], [-3.393, 0.983, 16.185], [-5.946, -1.48, 16.163], [-8.497, -3.918, 16.154], [-1.682, 6.875, 16.146], [-4.236, 4.421, 16.168], [-6.781, 1.949, 16.157], [-9.333, -0.491, 16.128], [-2.533, 10.293, 16.18], [-5.09, 7.845, 16.17], [-7.63, 5.388, 16.169], [-10.164, 2.938, 16.152], [-1.417, 1.472, 14.65], [-2.267, 4.907, 14.624], [-4.807, 2.453, 14.642], [-7.351, 0.001, 14.618], [-9.905, -2.449, 14.613], [-3.113, 8.336, 14.636], [-5.659, 5.885, 14.636], [-8.199, 3.435, 14.626], [-10.749, 0.987, 14.61], [-3.958, -0.98, 14.653], [-6.509, -3.431, 14.63], [-9.055, 6.862, 14.636], [-0.564, 10.786, 14.645], [-1.977, -0.489, 13.124], [-2.826, 2.937, 13.114], [-5.357, 0.486, 13.113], [-7.914, -1.969, 13.097], [-10.473, -4.422, 13.109], [-3.677, 6.38, 13.108], [-6.21, 3.92, 13.111], [-8.755, 1.473, 13.095], [-0.284, 5.392, 13.092], [-4.52, 9.805, 13.115], [-7.071, 7.345, 13.11], [-9.615, 4.901, 13.112], [-1.129, 8.835, 13.106], [0.0, 0.0, 10.051], [-0.849, 3.43, 10.051], [-3.395, 0.98, 10.051], [-5.942, -1.47, 10.051], [-8.488, -3.92, 10.051], [-1.698, 6.861, 10.051], [-4.244, 4.41, 10.051], [-6.79, 1.96, 10.051], [-9.337, -0.49, 10.051], [-2.546, 10.291, 10.051], [-5.093, 7.841, 10.051], [-7.639, 5.391, 10.051], [-10.186, 2.94, 10.051], [-1.415, 1.47, 8.529], [-2.264, 4.9, 8.529], [-4.81, 2.45, 8.529], [-7.356, 0.0, 8.529], [-9.903, -2.45, 8.529], [-3.112, 8.331, 8.529], [-5.659, 5.881, 8.529], [-8.205, 3.43, 8.529], [-10.751, 0.98, 8.529], [-3.961, -0.98, 8.529], [-6.507, -3.43, 8.529], [-9.054, 6.861, 8.529], [-0.566, 10.781, 8.529], [-1.98, -0.49, 6.998], [-2.829, 2.94, 6.998], [-5.376, 0.49, 6.998], [-7.922, -1.96, 6.998], [-10.468, -4.41, 6.998], [-3.678, 6.371, 6.998], [-6.224, 3.92, 6.998], [-8.771, 1.47, 6.998], [-0.283, 5.391, 6.998], [-4.527, 9.801, 6.998], [-7.073, 7.351, 6.998], [-9.62, 4.9, 6.998], [-1.132, 8.821, 6.998]]}}], "run_times": ["starting structure from the learned potential PET-MAD (114 atoms): 30 s on 16 vCPUs (Intel Xeon).", "r²SCAN+rVV10 relaxation in our DFT code (114 atoms): 322 s on 60 vCPUs (AMD EPYC).", "r²SCAN+rVV10 single point in our DFT code (114 atoms): 204 s on 60 vCPUs (AMD EPYC).", "r²SCAN+rVV10 single points on the whole and its two parts in our DFT code (114 atoms): 133 s on 60 vCPUs (AMD EPYC)."]}